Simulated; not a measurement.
{"formula": "KV2SbO8", "space_group": "Pnma", "property": "spin–orbit splittings at the band edges", "method": {"name": "r²SCAN with spin–orbit coupling", "program": "dft", "known_error": "In our tests on 11 semiconductors with no atom heavier than tellurium, r²SCAN's split-off energies were typically 5% under the measured ones (in Carrier and Wei, arXiv:cond-mat/0403409), while its gaps are usually too narrow, and its spin splittings have had only one test against measurement (Sakano et al., arXiv:1205.3005)."}, "notes": ["The bands, and so the gap, were made self-consistent with spin–orbit coupling, with no atom moved.", "The crystal has an inversion, which with time reversal keeps every level twofold, so no band's spins are split.", "Coordinates of k are in the reciprocal axes of the conventional cell.", "The remaining notes are on the crystal's structure and ground state.", "In a chromate or an alkali metal's vanadate, the gap in r²SCAN can be too wide, as four were by 15 to 23% in our tests."], "structure": {"cell": {"a": 14.799, "b": 5.548, "c": 8.6}, "sites": [["K", "4c", 0.118, 0.25, 0.0554], ["V", "4c", 0.2155, 0.25, 0.4845], ["V", "4c", 0.4753, 0.25, 0.791], ["Sb", "4c", 0.3792, 0.25, 0.1793], ["O", "4c", 0.1329, 0.25, 0.3653], ["O", "4c", 0.3175, 0.25, 0.3816], ["O", "4c", 0.3863, 0.25, 0.6849], ["O", "4c", 0.45, 0.25, 0.9861], ["O", "8d", 0.04, 0.5023, 0.7672], ["O", "8d", 0.2072, 0.5087, 0.6011]], "relaxed_in": "r²SCAN", "starting_structure": "a measured one from the Crystallography Open Database"}, "values": {"r²SCAN_gap_without_the_coupling_eV": 3.42, "r²SCAN_gap_with_the_coupling_eV": 3.42, "valence_top_at": "zone-boundary point k = (0, 0, 0.5)", "conduction_bottom_at": "near k = (0, 0.46, 0)", "valence_spin_splitting_meV": 0, "valence_spin_splitting_coefficient_α_eV_Å": 0, "conduction_spin_splitting_meV": 0, "conduction_spin_splitting_coefficient_α_eV_Å": 0}, "ground_state": {"method": "r²SCAN", "program": "dft", "energy_above_hull_meV_per_atom": 0, "magnetic_order": "none"}, "notes_on_the_results": {"notes": ["Without the coupling, neither edge is a threefold level that lies clear of the other bands, so no split-off energy is given."]}, "run_times": {"this_property": ["r²SCAN+SOC single point with band energies (48 atoms, 12 k-points, with a search for the band edges over many further k-points): 38 s on 16 vCPUs (AMD EPYC)."]}}